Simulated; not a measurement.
{"material": "amorphous Hf₆₉Sc₁₆Ti₁₅ oxide", "nominal_atomic_percent": {"Hf": 23.63, "O": 65.75, "Sc": 5.48, "Ti": 5.14}, "how_its_cells_were_made": "The learned potential PET-MAD-S 1.6 cooled 6 melts of about 102 atoms (starting temperature 4100 to 4500 K) at 94 to 300 K/ps, with its pressure corrected to DFT's, to 45% of their starting temperature, and then to 300 K in a few ps. VASP, in r²SCAN+rVV10 without spin, then relaxed each glass's atoms and volume at 0 K. Springs kept the hot anions from pairing. So fast a quench leaves more disorder than a real glass has, and the composition may really crystallise or unmix.", "cell": "Number 1 of 6. One cell's values scatter about the glass's.", "atoms_in_the_cell": {"Hf": 24, "O": 67, "Sc": 6, "Ti": 5}, "structure": {"method": "A learned potential's quench, last relaxed in r²SCAN+rVV10 by our DFT code.", "cubic_cell_side_angstrom": 10.748, "positions_angstrom": {"Hf": [[10.47, 1.59, 2.92], [6.19, 7.96, 7.57], [4.37, 3.06, 9.43], [6.19, 4.73, 3.14], [3.8, 0.47, 6.9], [1.99, 2.94, 5.69], [1.05, 0.5, 8.73], [10.35, 3.9, 9.35], [9.65, 4.46, 1.7], [8.02, 7.34, 5.04], [4.8, 1.88, 3.51], [6.1, 0.28, 9.13], [10.18, 6.54, 7.44], [0.61, 9.94, 1.05], [5.25, 9.43, 4.02], [3.46, 0.88, 0.88], [3.52, 8.93, 9.41], [2.64, 6.04, 8.01], [7.19, 2.39, 0.5], [3.62, 6.66, 2.73], [10.2, 10.49, 5.7], [5.03, 5.01, 6.05], [7.12, 4.09, 8.29], [2.56, 8.24, 5.56]], "O": [[0.54, 4.65, 0.19], [6.12, 0.59, 4.41], [8.78, 3.58, 10.7], [1.51, 0.65, 2.01], [4.38, 5.37, 4.12], [7.78, 5.32, 2.04], [7.03, 2.15, 9.08], [0.28, 4.18, 5.97], [8.6, 1.1, 5.51], [4.16, 1.12, 8.79], [5.21, 1.82, 0.16], [5.78, 3.25, 4.81], [1.34, 7.2, 6.88], [2.24, 10.3, 10.47], [3.01, 4.46, 6.57], [9.99, 6.54, 5.25], [6.79, 9.77, 2.3], [3.94, 9.78, 5.56], [4.37, 0.06, 2.56], [8.94, 8.91, 0.6], [6.29, 2.87, 2.31], [10.71, 2.19, 8.59], [3.46, 8.43, 3.7], [7.46, 0.36, 0.03], [5.97, 0.86, 7.02], [2.21, 7.4, 9.55], [6.64, 7.39, 0.3], [10.01, 10.29, 2.61], [10.65, 5.78, 2.82], [2.36, 5.76, 1.46], [2.62, 2.46, 10.49], [8.68, 7.61, 3.04], [1.74, 3.88, 3.85], [8.28, 7.44, 7.07], [4.89, 9.59, 7.98], [9.13, 9.11, 4.95], [7.28, 9.37, 8.66], [0.29, 2.89, 1.65], [2.4, 9.83, 7.84], [3.52, 4.91, 9.52], [6.06, 4.25, 10.12], [6.28, 5.82, 7.5], [5.6, 7.74, 2.82], [3.99, 7.8, 0.83], [3.58, 1.78, 5.17], [4.91, 10.0, 10.64], [3.99, 6.9, 6.54], [0.96, 9.34, 4.93], [9.56, 6.3, 0.52], [0.31, 1.57, 4.92], [6.32, 8.44, 5.55], [10.36, 10.28, 7.64], [0.82, 5.24, 8.41], [9.45, 3.41, 3.61], [0.86, 8.11, 1.71], [3.48, 2.51, 2.18], [5.2, 3.54, 7.58], [4.98, 5.4, 1.69], [6.88, 5.69, 4.82], [10.24, 7.67, 9.05], [4.79, 7.35, 9.02], [1.82, 6.74, 4.24], [9.01, 4.92, 8.22], [10.44, 10.67, 10.2], [7.73, 3.27, 6.51], [8.62, 1.52, 1.89], [2.02, 1.54, 7.19]], "Sc": [[9.21, 9.29, 9.24], [4.98, 5.98, 10.54], [0.95, 6.64, 0.24], [2.09, 3.76, 1.37], [9.46, 3.03, 5.54], [10.65, 8.03, 3.62]], "Ti": [[6.84, 1.72, 5.75], [8.26, 7.14, 1.33], [5.59, 8.63, 1.14], [8.27, 10.41, 1.56], [0.67, 5.3, 4.38]]}}, "density": {"method": "The volume that VASP's r²SCAN+rVV10 gave after the learned potential's quench.", "known_error": "It was 4% from the measured density (root mean square) in 45 oxide glasses and dense films.", "g_per_cm3": 7.84}, "thermal_conductivity": {"method": "Calculated by the harmonic theory of Allen and Feldman, in r²SCAN+rVV10 without spin, by our plane-wave PAW DFT code. That relaxed the cell's atoms again at its volume, to 0.003 eV/Å, and found its force constants by perturbation theory, at 500 eV and Γ. They were interpolated to 4×4×4 wavevectors, with the long-ranged forces of the Born charges. A mode's diffusivity sums its couplings to the others by the heat flux, and we gave that sum's delta function a Gaussian's standard deviation of 1.1 meV, which is four spacings of the lower half of the modes. The modes have Bose–Einstein statistics, and the structure is frozen at every temperature. Anharmonicity, the long free paths of sound waves, any electrons' heat and a film's interfaces are left out.", "known_error": "It usually reads low, and it failed its check on films. For about 55 bulk oxide glasses at room temperature, it gave a median 0.8 of the measured value, and 0.65 to 1.1 for eight in ten. About a quarter of those were measured as diffusivities, which we multiplied by our own heat capacities. For 19 oxide and nitride films the median was 0.8 too, but that range was 0.5 to 1.6, and it predicted the changes between one laboratory's films no better than assuming none. In–Zn and In–Ga–Zn oxides read 0.45 to 0.75, and no oxide of Hf or Zr could be checked. Other temperatures are nearly unchecked, and the cold values can be much lower still, as Si₃N₄'s was at 100 K.", "cautions": ["Some of these results are doubtful; see the notes after them."], "at_300_k_w_per_m_k": 0.905, "along_x_y_and_z_at_300_k_w_per_m_k": [0.889, 0.96, 0.865], "by_temperature_w_per_m_k": {"100 K": 0.428, "150 K": 0.604, "200 K": 0.737, "250 K": 0.835, "300 K": 0.905, "400 K": 0.992, "500 K": 1.04, "600 K": 1.07}, "notes_on_the_results": {"cautions": ["In this cell, some interpolated modes away from Γ are imaginary, and are left out."]}}, "dielectric_response": {"method": "Perturbation theory in r²SCAN+rVV10 by our DFT code, on a shifted 2×2×2 mesh, with the ions' part from the harmonic modes at Γ. One soft mode can dominate that part in a cell.", "known_error": "These weren't themselves checked against measurements. In 356 oxide cells both constants were a median 2% above those of a method in VASP, whose static constant erred by about 25% against measured oxides. That one was 1.6 to 1.8 times too high for five of nine films with much La or Zr, and only 0.4 to 0.6 of the four highest measured constants, those of Nb₂O₅, SrTa₂O₆, LaLuO₃ and a bismuth borate.", "electronic_dielectric_constant": 4.49, "static_dielectric_constant": 19.6, "mean_born_charges_e": {"Hf": 5.06, "O": -2.5, "Sc": 3.86, "Ti": 4.56}}, "notes_on_the_results": {"remarks": ["2 of the 6 melts showed Bragg peaks at first, and ended amorphous only when cooled again, faster."]}, "run_times": ["r²SCAN+rVV10 relaxation, perturbation theory with a field and Allen–Feldman sums in our DFT code (102 atoms): 802 s on 16 vCPUs (AMD EPYC)."]}